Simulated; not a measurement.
{"formula": "Y4MgAuZn2", "space_group": "R-3m", "property": "Mössbauer parameters", "of": {"nucleus": "197Au"}, "method": {"name": "r²SCAN", "program": "dft", "known_error": "Those of linear gold(I) were 11 to 38% too small, and those of square-planar gold(III) up to 1.9 mm/s off, most of all where the measured one is near zero."}, "notes": ["Spin–orbit coupling is left out, which can move the gradients at and beside Au. In our tests it moved some heavy elements' by next to nothing, and Bi's in Bi₂Se₃ by over half.", "The line was fitted to shifts from −1.47 to +2.45 mm/s, so one outside that range may be further off."], "structure": {"cell": {"a": 5.124, "c": 25.124}, "sites": [["Y", "6c", 0, 0, 0.1297], ["Y", "6c", 0, 0, 0.3816], ["Mg", "3a", 0, 0, 0], ["Au", "3b", 0, 0, 0.5], ["Zn", "6c", 0, 0, 0.2605]], "relaxed_in": "r²SCAN", "starting_structure": "a calculated one from the Alexandria database"}, "values": {"sites": {"Au": {"isomer_shift_mm_per_s": null, "quadrupole_splitting_mm_per_s": 1.43, "Vzz_1e21_V_per_m2": 13.5, "asymmetry": 0, "Vzz_axis": "along c (towards a neighbouring Y)"}}}, "ground_state": {"method": "r²SCAN", "program": "dft", "energy_above_hull_meV_per_atom": 26, "magnetic_order": "none"}, "notes_on_the_results": {"notes": ["The parameters are for atoms at rest. Velocities are for the γ ray of 77.3 keV. The splitting has the sign of eQVzz, for the ground level's tabulated quadrupole moment Q of +547 mb (Stone, IAEA, INDC(NDS)-0833, 2021).", "At Au the isomer shift comes out as +6.44 mm/s.", "By Löwdin's projections in the DFT code, Au's d orbitals hold 9.56 electrons, and dxy + dx²−y² − (dxz + dyz)/2 − dz² is 0.00, with z along the axis of Vzz. These counts move charge from anions to cations, so they compare only between sites with like neighbours, and to about 0.03 electron. A positive imbalance makes Vzz more positive, but uneven p orbitals, which aren't counted, often outweigh it.", "The isomer shift is against a source in Pt, from the density at the nucleus by a straight line that is fitted to the measured shifts of 12 sites. It misses those by nearly a fifth of their range, so the shift isn't given as a value."]}, "run_times": {"this_property": ["r²SCAN single point with electric field gradients (8 atoms, 2,048 k-points): 28 s on 4 vCPUs (AMD EPYC).", "r²SCAN single point with electric field gradients on a coarser k-mesh as a check (8 atoms, 1,323 k-points): 51 s on 4 vCPUs (Intel Xeon).", "r²SCAN single point (8 atoms, 500 k-points): 17 s on 4 vCPUs (AMD EPYC).", "Together these used 6.4 vCPU-minutes."]}}